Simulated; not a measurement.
{"formula": "Ni3Pt12Zn", "space_group": "P4/mmm", "property": "magnetic ground state among collinear orders", "method": {"name": "r²SCAN", "program": "dft", "known_error": "On metals of V to Ni other than oxides and halides in our tests, it told rightly whether a magnet has a net moment or is an antiferromagnet in 82 of 96, made strong magnets' net moments 14% too large on average, and gave moments to 13 of 22 that have no magnetic order. Its competing phases and elements may have used any of our builds. Put on one zero, their energies agreed within 0.13 meV per atom in nine of ten, but about one magnetic run in fifty ended in another state."}, "notes": ["The moments are spins alone, and a site's is that within a sphere whose radius is about 0.4 of its atom's shortest bond.", "A label such as Ni1 counts that element's sites, in the structure's order.", "The values with spin–orbit coupling rest on a further run, with no atom moved and the spins started along c. All the others leave it out.", "Plain r²SCAN's moments in the antiferromagnetic metals that we tested were about right where the measured ones are large, but 1 to 2 μB too high where those are about 2 μB or less. Plain r²SCAN also gives moments, small or large, to many metals that have no magnetic order."], "caution": "Some of these results are doubtful; see the notes after them.", "values": {"magnetic_order": "antiferromagnetic", "kind_of_order_is_decided_in_this_method": true, "net_moment_μB_per_formula_unit": 0.0, "site_moments_μB": {"Ni1": [1.04, -1.04], "Ni2": [1.06, -1.06]}, "with_spin_orbit": {"sizes_of_spin_moments_μB": {"Ni": 1.02}}, "without_it_on_the_same_k_points": {"sizes_of_spin_moments_μB": {"Ni": 1.06}}, "list_of_orders": [{"order": "the ground state's order (spins opposed in all of the Ni1–Ni2 pairs at 3.82 Å, all of the Ni1–Ni1 pairs at 3.86 Å and all of the Ni2–Ni2 pairs at 7.83 Å)", "energy_meV_per_magnetic_atom": -8.4}, {"order": "spins opposed in all of the Ni1–Ni2 pairs at 3.82 Å, all of the Ni1–Ni1 pairs at 3.86 Å and none of the Ni2–Ni2 pairs at 7.83 Å", "energy_meV_per_magnetic_atom": -6.6}, {"order": "parallel spins", "energy_meV_per_magnetic_atom": 0}]}, "structure": {"cell": {"a": 3.862, "c": 15.448}, "sites": [["Ni", "1a", 0, 0, 0], ["Ni", "2g", 0, 0, 0.248], ["Pt", "1c", 0.5, 0.5, 0], ["Pt", "1d", 0.5, 0.5, 0.5], ["Pt", "2h", 0.5, 0.5, 0.2486], ["Pt", "4i", 0, 0.5, 0.1242], ["Pt", "4i", 0, 0.5, 0.3726], ["Zn", "1b", 0, 0, 0.5]], "relaxed_in": "r²SCAN", "starting_structure": "a calculated one from the Alexandria database"}, "ground_state": {"method": "r²SCAN", "program": "dft", "energy_above_hull_meV_per_atom": 15}, "notes_on_the_results": {"notes": ["By their coarse meshes of k-points, the list's energies can be several meV off.", "Spins are opposed in all of the Ni1–Ni2 pairs at 3.83 Å and in all of the Ni1–Ni1 pairs at 3.86 Å.", "This is the lowest state found from 15 collinear starts. The list's distances and energies, per Ni, are from rougher runs with fewer k-points, on the structure relaxed from parallel spins. With the two compared states relaxed and with the full k-points, this state lies 22 meV per Ni below parallel spins. The list leaves out further states, from +4.0 up."]}}